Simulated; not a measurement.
{"formula": "ZnIn9Bi2", "space_group": "P4/mmm", "property": "orbital make-up of the electronic states", "method": {"name": "r²SCAN, with Löwdin's projections of the states", "program": "our DFT code", "known_error": "In our tests on 61 crystals, our DFT code and VASP agreed within 0.05 eV on a centre and 1 point on a share nine times in ten, but another choice of orbitals often changes a share by 10 to 60% of itself, and typically moves a centre by 0.1 eV, or by 0.3 for an early metal's d and 0.7 for a metal's p."}, "notes": ["Our DFT code projects the states on free atoms' orbitals, made orthogonal by Löwdin's method, and our own script averages over energy, so counts and shares are approximate.", "A shell's centre is the mean energy of the middle 80% of its filled states, over all its element's atoms, and its marks are the means around their 10% and 90% points. Its count includes its share of the bonds, so a formally empty shell has one too.", "In our tests against measurement (in arXiv:1505.05245 and arXiv:2007.11150), r²SCAN put the d states of Zn and Cd 1.6 to 3.2 eV too high.", "Energies are from the Fermi level, and states are counted down to −17 eV. A shell may have gaps between its marks, so its centre is a mean and needn't be a level. Weight in a distant band can pull a mark far out, and the centre too.", "Densities of states are of both spins, and are converged to about 5%, except beside narrow peaks and in dips. Those at the Fermi level are averaged over about 0.1 eV, so beside a steep edge they take in its tail.", "The rest of the states lies in shells that aren't named, such as most elements' outer s, or in no orbital, as between the atoms. Most metals' empty p shells aren't projected on, so their neighbours' counts and shares take in part of that weight.", "These states are calculated without spin–orbit coupling, which would split Bi 6p and In 5p."], "caution": "The crystal's structure or ground state is in some doubt; see the notes after the results.", "values": {"filled_shells": {"Zn 3d": {"electrons_per_atom": 10.0, "centre_eV": -7.47, "lower_mark_eV": -7.6, "upper_mark_eV": -7.3}, "In 5s": {"electrons_per_atom": 1.3, "centre_eV": -4.72, "lower_mark_eV": -8.3, "upper_mark_eV": -1.1}, "In 5p": {"electrons_per_atom": 1.8, "centre_eV": -3.52, "lower_mark_eV": null, "upper_mark_eV": -0.6}, "Bi 6s": {"electrons_per_atom": 1.8, "centre_eV": -10.66, "lower_mark_eV": -11.7, "upper_mark_eV": -4.8}, "Bi 6p": {"electrons_per_atom": 3.1, "centre_eV": -2.56, "lower_mark_eV": -6.1, "upper_mark_eV": -0.5}}, "states_at_the_fermi_level_per_eV_per_atom": 0.45, "mean_states_per_eV_per_atom_in_ranges_from_the_fermi_level": {"−1.5 to 0 eV": 0.47, "−0.3 to 0 eV": 0.44, "0 to 0.3 eV": 0.42, "0 to 1.5 eV": 0.44}, "shares_at_the_fermi_level_percent": {"In 5p": 47, "Bi 6p": 23, "In 5s": 22, "Bi 6s": 1, "the rest": 6}, "states_at_the_fermi_level_per_eV_per_atom_of_its_element": {"Zn 3d": 0.008, "In 5s": 0.13, "In 5p": 0.29, "Bi 6s": 0.034, "Bi 6p": 0.62}}, "structure": {"cell": {"a": 4.377, "c": 16.799}, "sites": [["Zn", "1a", 0, 0, 0], ["In", "1c", 0.5, 0.5, 0], ["In", "2e", 0, 0.5, 0.5], ["In", "2h", 0.5, 0.5, 0.2912], ["In", "4i", 0, 0.5, 0.1417], ["Bi", "2g", 0, 0, 0.3495]], "relaxed_in": "r²SCAN", "starting_structure": "a calculated one from the Alexandria database"}, "ground_state": {"method": "r²SCAN", "program": "our DFT code", "energy_above_hull_meV_per_atom": 84, "magnetic_order": "none"}, "notes_on_the_results": {"notes": ["Part of In 5p lies far down, among the s bands, which pull its lower mark down to −8.8 eV, so that isn't given as a value.", "Within 1.5 eV of the Fermi level the density of states, per eV and atom and averaged over about 0.1 eV, is highest (0.52) at +1.40 eV. Within 1.5 eV of the Fermi level it is lowest (0.40) at +1.00 eV.", "The remaining notes are on the crystal's structure and ground state.", "The crystal's relaxation moved far from the starting structure."]}, "run_times": {"this_property": ["Our DFT code, r²SCAN single point with density of states (12 atoms, 192 k-points, 900-point k-mesh for the density of states): 25 s on 16 vCPUs (AMD EPYC)."]}}